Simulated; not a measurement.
{"formula": "Y2ZnIn3", "space_group": "Fmmm", "property": "relaxed structure and formation energy", "method": {"name": "r²SCAN", "program": "dft", "known_error": "On alloys and other crystals with few anions or none in our tests, it missed measured formation enthalpies by 0.05 eV per atom and volumes by 1.5% on average. Its competing phases and elements may have used any of our builds. Put on one zero, their energies agreed within 0.13 meV per atom in nine of ten, but about one magnetic run in fifty ended in another state."}, "notes": ["A learned potential took the relaxation's first steps, and DFT finished it. No distortion of lower symmetry was looked for, except any that an order of spins or orbitals brings, so the crystal may be unstable against one.", "The hull is built from a list of measured and predicted phases of these elements, in the same method. Most of those were relaxed by a learned potential and then loosely by DFT, which in a few left the potential's cell as it was.", "In our tests the cohesive energies of 22 transition metals missed by 0.4 eV per atom on average, and a compound carries its elements' errors in proportion.", "The states at the Fermi level are averaged over about 0.1 eV.", "A label such as Y1 counts that element's sites, in the structure's order.", "The formation energy is relative to hcp Y (ferromagnetic in r²SCAN, unlike the real metal; the moments lower that metal by about 40 meV per Y atom), hcp Zn and tetragonal In.", "Our list of phases has no other structure of this formula, so none was compared."], "values": {"formation_energy_eV_per_atom": -0.549, "energy_above_hull_meV_per_atom": 43, "cohesive_energy_eV_per_atom": 3.37, "band_gap_eV": 0.0, "states_at_fermi_level_per_eV_per_atom": 0.43, "unenhanced_sommerfeld_coefficient_mJ_per_K2_per_mol_of_atoms": 1.02, "density_g_per_cm3": 6.82, "volume_Å3_per_atom": 23.85, "magnetic_order": "none", "dimensions_of_bonding": 3, "is_polar": false, "nearest_neighbours_Å": {"Zn–In": 2.66, "Y–In": 3.26}, "neighbours": {"Y1": "8 In at 3.26 Å, 4 Zn at 3.30 Å and 2 Y at 3.64 Å", "Y2": "10 In (4 at 3.27 and 6 at 3.37 Å), 2 Zn at 3.30 Å and 2 Y at 3.64 and 3.65 Å", "Zn": "3 In (1 at 2.66 and 2 at 2.67 Å) and 6 Y at 3.30 Å", "In1": "1 Zn at 2.66 Å, 2 In at 2.83 Å and 6 Y (4 at 3.26 and 2 at 3.37 Å)", "In2": "1 Zn at 2.67 Å, 2 In at 2.83 and 2.84 Å and 6 Y (2 at 3.26, 2 at 3.27 and 2 at 3.37 Å)"}, "lowest_mixture_of_other_formulas": [{"formula": "YZnIn", "space_group": "P6_3mc", "share_of_atoms": 0.5, "formation_energy_eV_per_atom": -0.593, "structure_is_by_analogy": true}, {"formula": "Y3In5", "space_group": "Pnma", "share_of_atoms": 0.333, "formation_energy_eV_per_atom": -0.621, "structure_is_from": "the Materials Project"}, {"formula": "YIn3", "space_group": "Pm-3m", "share_of_atoms": 0.167, "formation_energy_eV_per_atom": -0.528, "structure_is_from": "the Materials Project"}], "energy_above_that_mixture_meV_per_atom": 43}, "structure": {"cell": {"a": 7.282, "b": 9.525, "c": 16.504}, "sites": [["Y", "8f", 0.25, 0.25, 0.25], ["Y", "8g", 0.2503, 0, 0], ["Zn", "8i", 0, 0, 0.167], ["In", "8i", 0, 0, 0.3279], ["In", "16m", 0, 0.2425, 0.086]], "relaxed_in": "r²SCAN", "before_relaxation": {"source": "a calculated one from the Alexandria database", "space_group": "Fmmm", "cell": {"a": 7.174, "b": 9.674, "c": 16.717}, "sites": [["Y", "8f", 0.25, 0.25, 0.25], ["Y", "8g", 0.2499, 0, 0], ["Zn", "8i", 0, 0, 0.1668], ["In", "8i", 0, 0, 0.328], ["In", "16m", 0, 0.2428, 0.086]]}}, "notes_on_the_results": {"notes": ["No lower state came from starting with parallel or opposed spins."]}, "run_times": {"relaxation_and_ground_state": ["The learned potential PET-MAD, first guess at the structure, which DFT may not use (12 atoms): 16 s on 4 vCPUs (AMD EPYC).", "r²SCAN single point, 8 runs (12 atoms): from 12 s (135 k-points, light settings) to 34 s (135 k-points, spin-polarised, light settings) on 4 vCPUs, summing to 2.6 min.", "r²SCAN single point, 5 runs: from 9 s (24 atoms, 64 k-points, spin-polarised, light settings) to 39 s (24 atoms, 96 k-points, spin-polarised, light settings) on 16 vCPUs, summing to 1.7 min.", "r²SCAN relaxation (12 atoms, 189 k-points, 5 steps): 12 s on 16 vCPUs (Intel Xeon).", "r²SCAN single point with band energies (12 atoms, 189 k-points, bands at 137 k-points): 9 s on 16 vCPUs (AMD EPYC).", "Together these used 45 vCPU-minutes."]}}